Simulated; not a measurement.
{"formula": "LiGeBO4", "space_group": "I-4", "property": "point defect", "of": {"defect": "Si on B's site"}, "method": {"name": "HSE06 supercell at one k-point, with the atoms held where r²SCAN left them after a search in PBEsol, and corrected for its size", "program": "VASP 6.6.1, with our DFT code for the band gap and the permittivities, and pydefect 0.10.1 for the correction"}, "notes": ["Charges from +1 to −1 were calculated, in a supercell of 91 atoms whose images lie 10.1 Å apart. There, at one mean-value k-point, away from Γ, VASP relaxed ten defect structures with PBEsol, and then, with r²SCAN, the best at each charge that the defect held. A relaxation stops, often at its first step in the second functional, once it is predicted to gain under 4 meV more in the first or 8 meV in the second, and that gain is counted. One that runs out of steps may have up to 50 meV left. The size correction (after Kumagai and Oba) uses a static permittivity of 6.0 to 6.9 by axis.", "Only the nearest neighbours are listed, so longer bonds may be left out.", "The remaining notes are on the crystal's structure and ground state.", "The gap in r²SCAN is typically 20 to 30% too narrow, by our tests."], "caution": "Some of these results are doubtful; see the notes after them.", "values": {"host_band_gap_eV": 6.79, "stable_charges": [1, -1], "transition_levels": [{"charges": "+1/-1", "above_valence_band_eV": 5.18, "below_conduction_band_eV": 1.6}]}, "structure": {"cell": {"a": 4.496, "c": 6.909}, "sites": [["Li", "2a", 0, 0, 0], ["Ge", "2b", 0, 0, 0.5], ["B", "2c", 0, 0.5, 0.25], ["O", "8g", 0.1706, 0.287, 0.3679]], "relaxed_in": "r²SCAN", "starting_structure": "a measured one from the Crystallography Open Database"}, "ground_state": {"method": "r²SCAN", "program": "our DFT code", "energy_above_hull_meV_per_atom": 0, "magnetic_order": "none"}, "notes_on_the_results": {"notes": ["VASP then ran HSE06 on three of the defect's structures and on the perfect cell, with the atoms held. Those are the states that were stable in r²SCAN or might become so, and the hybrid hasn't tested any other charge. The valence-band top is the perfect cell's highest level, moved by r²SCAN's step from its k-point to the true top, and the gap of 6.8 eV is HSE06's by our DFT code.", "As the Fermi level rises through the gap, the defect's charge goes from +1 to −1. (+1/−1) lies 5.18 eV above the valence-band top and 1.60 eV below the conduction-band bottom. It takes more than one electron at once (negative U), and there the charge 0 lies 0.83 eV higher.", "Counting from the valence-band top, the study from r²SCAN's energies, in the same gap, has (+1/−1) at 5.13 eV.", "At a charge of +1, it has 4 O at 1.61 Å, where B had 4 O at 1.47 Å. At a charge of −1, it has 4 O at 1.65 to 1.70 Å, where B had 4 O at 1.47 Å, and one O atom has moved 1.1 Å off its site.", "HSE06 often makes so wide a gap too narrow, by a few tenths of an eV or, in the widest, by over 2 eV, so levels may lie further from one edge or both than is given, and one just inside the true gap may be missed."], "on_the_method": {"known_error": "Twenty donors' levels were 0.13 eV from measured ones on average, but the eight deeper than 0.1 eV were 0.3 off and the worst 1.2."}}, "run_times": {"this_property": ["Our DFT code, r²SCAN single point (7 atoms, 5×5×5 k-mesh): 3 s on 4 vCPUs (AMD EPYC 9R45).", "Our DFT code, HSE06 single point with band energies (7 atoms, 75 k-points, bands at 3 k-points): 15 s on 16 vCPUs (AMD EPYC).", "Our DFT code, r²SCAN single point with band energies (7 atoms, 245 k-points, bands at 4 k-points): 6 s on 4 vCPUs (AMD EPYC).", "Our DFT code, r²SCAN DFPT Γ-point phonons, permittivity and Born charges with their ground state (7 atoms, 5×5×5 k-mesh, further k-points of its own for the field's response): 13 s on 4 vCPUs (AMD EPYC 9R45).", "pydefect, finite-size charge corrections, 11 runs: 2 s each on 4 vCPUs (Intel Xeon), summing to 22 s.", "Its runs, timed or not, include those on the perfect crystal, and the semilocal search for the defect's structures."]}}